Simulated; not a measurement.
{"formula": "Sc5Pd4Au", "space_group": "P4/mmm", "property": "electric field gradients and quadrupole couplings", "method": {"name": "r²SCAN", "program": "dft", "known_error": "These runs use's own PAW data, which differ from the ground state's."}, "notes": ["The gradients are for atoms at rest. Vzz is the tensor's principal value of largest size. A coupling is the size of eQVzz/h, for the isotope's tabulated quadrupole moment Q (Stone, IAEA, INDC(NDS)-0833, 2021). A site's number counts its element's sites in the structure's order.", "Spin–orbit coupling is left out, which can move the gradients at and beside Au. In our tests it moved some heavy elements' by next to nothing, and Bi's in Bi₂Se₃ by over half."], "caution": "Some of these results are doubtful; see the notes after them.", "values": {"sites": {"Sc1": {"Vzz_1e21_V_per_m2": 0.36, "asymmetry": 0.0, "isotope": "45Sc", "quadrupole_coupling_size_MHz": 1.93, "highest_NQR_line_MHz": 0.415}, "Sc2": {"Vzz_1e21_V_per_m2": null}, "Sc3": {"Vzz_1e21_V_per_m2": null}, "Pd1": {"Vzz_1e21_V_per_m2": null}, "Pd2": {"Vzz_1e21_V_per_m2": null}, "Au": {"Vzz_1e21_V_per_m2": -1.31, "asymmetry": 0.0, "Vzz_axis": "along c", "isotope": "197Au", "quadrupole_coupling_size_MHz": 17.3, "highest_NQR_line_MHz": 8.66}}}, "structure": {"cell": {"a": 3.312, "c": 16.562}, "sites": [["Sc", "1a", 0, 0, 0], ["Sc", "2g", 0, 0, 0.1973], ["Sc", "2g", 0, 0, 0.3948], ["Pd", "2h", 0.5, 0.5, 0.0983], ["Pd", "2h", 0.5, 0.5, 0.2959], ["Au", "1d", 0.5, 0.5, 0.5]], "relaxed_in": "r²SCAN", "starting_structure": "a calculated one from the Alexandria database"}, "ground_state": {"method": "r²SCAN", "program": "dft", "energy_above_hull_meV_per_atom": 3, "magnetic_order": "none"}, "notes_on_the_results": {"notes": ["In 10²¹ V/m², Vzz comes out as +0.19 (asymmetry 0.00) at Sc2, −0.11 (asymmetry 0.00) at Sc3, −0.62 (asymmetry 0.00) at Pd1 and +0.18 (asymmetry 0.00) at Pd2. That isn't given as a value, since it changes much with the k-points.", "At Au, a coarser mesh of k-points changes the gradient by 8%.", "By Löwdin's projections in the DFT code, Au's d orbitals hold 9.60 electrons, and dxy + dx²−y² − (dxz + dyz)/2 − dz² is +0.01, with z along the axis of Vzz. These counts move charge from anions to cations, so they compare only between sites with like neighbours, and to about 0.03 electron. A positive imbalance makes Vzz more positive, but uneven p orbitals, which aren't counted, often outweigh it.", "The gradient at Au is less sure than the known error says. Those of linear gold(I) were 11 to 38% too small, and those of square-planar gold(III) up to 1.9 mm/s off, most of all where the measured one is near zero.", "At Sc1, a coarser mesh of k-points may change the gradient by up to a quarter, or by 0.04 × 10²¹ V/m² where it is small."]}, "run_times": {"this_property": ["r²SCAN single point with electric field gradients (10 atoms, 2,166 k-points): 2.1 min on 4 vCPUs (Intel Xeon).", "r²SCAN single point with electric field gradients on a coarser k-mesh as a check (10 atoms, 1,024 k-points): 36 s on 4 vCPUs (Intel Xeon).", "r²SCAN single point (10 atoms, 484 k-points): 27 s on 4 vCPUs (AMD EPYC).", "Together these used 13 vCPU-minutes."]}}